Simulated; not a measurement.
{"formula": "Ca3SiO", "space_group": "Imma", "property": "point defect", "of": {"defect": "interstitial Si"}, "method": {"name": "DD-RSH-CAM supercell at one k-point, with the atoms held where r²SCAN left them after a search in PBEsol, and corrected for its size", "program": "VASP 6.6.1, with our DFT code for the band gap and the permittivities, and pydefect 0.10.1 for the correction", "known_error": "This sort of defect wasn't checked systematically, but donors' levels deeper than 0.1 eV were 0.4 eV from measured ones on average, and anion vacancies' 0.2 eV."}, "notes": ["Those differ slightly, which adds to the error of any difference between the runs, and can by itself fail a check.", "Charges from +4 to −2 were calculated, in a supercell of 60 atoms whose images lie 11.5 Å apart. There, at one mean-value k-point, away from Γ, VASP relaxed 40 defect structures with PBEsol, and then, with r²SCAN, the best at each charge that the defect held. A relaxation stops, often at its first step in the second functional, once it is predicted to gain under 4 meV more in the first or 8 meV in the second, and that gain is counted. One that runs out of steps may have up to 50 meV left. The size correction (after Kumagai and Oba) uses a static permittivity of 28 to 32 by axis, from our DFT code's perturbation theory with r²SCAN. That functional gives this crystal a direct gap of only 0.30 eV, so the permittivity is a rough one, from a coarse k-mesh that avoids the points of high symmetry.", "VASP then ran DD-RSH-CAM on four of the defect's structures and on the perfect cell, with the atoms held. Those are the states that were stable in r²SCAN or might become so, and the hybrid hasn't tested any other charge. The valence-band top is the perfect cell's highest level, moved by r²SCAN's step from its k-point to the true top, and the gap of 0.5 eV is DD-RSH-CAM's by our DFT code. DD-RSH-CAM's share of exact exchange falls from 100% at short range to 7% at long range, which is the inverse of the crystal's electronic permittivity, and is half way between at 0.4 Å.", "Each charge's spin was chosen in PBEsol, at a k-point that splits degenerate levels, so a higher one may be the true one. Only its likeliest places were calculated, so a lower one may have been missed. Only the nearest neighbours are listed, so longer bonds may be left out.", "In our tests on nine oxides of Zn, Cd or main-group metals, DD-RSH-CAM's gap was always wider than the measured one, by 0.7 eV on average. So this gap may be too wide, and levels may lie nearer one edge or both than is given.", "The remaining notes are on the crystal's structure and ground state.", "A measured crystal that otherwise matches it is reported with a distortion to a lower symmetry, which the calculated one lacks."], "caution": "Some of these results are doubtful; see the notes after them.", "structure": {"cell": {"a": 6.636, "b": 9.387, "c": 6.659}, "sites": [["Ca", "4e", 0, 0.25, 0.0361], ["Ca", "8g", 0.25, 0.5184, 0.25], ["Si", "4e", 0, 0.25, 0.501], ["O", "4a", 0, 0, 0]], "relaxed_in": "r²SCAN", "starting_structure": "a calculated one from the Materials Project"}, "values": {"host_band_gap_eV": 0.5, "stable_charges": null, "transition_levels": [{"charges": "0/-2", "above_valence_band_eV": null, "below_conduction_band_eV": null}]}, "ground_state": {"method": "r²SCAN", "program": "our DFT code", "energy_above_hull_meV_per_atom": 0, "magnetic_order": "none"}, "notes_on_the_results": {"notes": ["As the Fermi level rises through the gap, the defect's charge seems to go from 0 to −2. (0/−2) isn't settled: at a charge of −1, the search for a trapped hole found only one that has at most a quarter of its orbital on any one atom, and whose depth this method can't give. Such a carrier can still be a small polaron that one atom shares with its neighbours. By r²SCAN or r²SCAN+rVV10, with the self-interaction taken out, most that we examined had over two thirds of their orbital on seven atoms. Whatever that state's energy, the charges 0 and −2 cross 0.26 eV above the valence-band top and 0.23 eV below the conduction-band bottom. The charge of 0 may not be stable at all, since the state at a charge of −1 may lie lower. No positive state was found to be stable in the gap (though the crossing (+1/0) lies only 0.27 eV inside the valence band).", "Counting from the valence-band top, the study from r²SCAN's energies, in HSE06's gap of 0.6 eV, has (0/−2) unsettled at 0.29 eV. Not all of that study's levels are settled.", "At a charge of 0, with two unpaired electrons and 54% of the atoms' spin on two Si, it has 1 Si at 2.18 Å, and one Si atom has moved 1.0 Å away from it. At a charge of −2, it has 1 Si at 2.28 Å, and one Si atom has moved 1.1 Å away from it.", "At a charge of +2, 0 and −2 at least one starting structure didn't settle, or rearranged the whole cell, and is left out.", "The remaining notes are on the crystal's structure and ground state.", "In r²SCAN, a gap as narrow as this crystal's is often half the real one, or less."]}, "run_times": {"this_property": ["Our DFT code, r²SCAN DFPT permittivity and Born charges with their ground state (10 atoms, 192 k-points, 2,592-point k-mesh for the density and further k-points of its own for the field's response): 2.2 min on 16 vCPUs (AMD EPYC).", "Our DFT code, RPA@r²SCAN dielectric matrix at one q-point with its ground state (10 atoms, 4 k-points, 865 empty bands, 150 eV screening cutoff): 13 s on 16 vCPUs (AMD EPYC).", "Our DFT code, DD-RSH-CAM single point (10 atoms, 4×4×4 k-mesh): 35 s on 16 vCPUs (AMD EPYC).", "Our DFT code, r²SCAN single point (10 atoms, 48 k-points): 4 s on 4 vCPUs (AMD EPYC).", "Our DFT code, HSE06 single point (10 atoms, 4×4×4 k-mesh): 19 s on 16 vCPUs (AMD EPYC).", "Our DFT code, r²SCAN single point with band energies (10 atoms, 108 k-points, bands at 4 k-points): 10 s on 4 vCPUs (AMD EPYC).", "Our DFT code, r²SCAN DFPT permittivity and Born charges with their ground state (10 atoms, 48 k-points): 64 s on 16 vCPUs (AMD EPYC).", "Our DFT code, r²SCAN DFPT Γ-point phonons with their ground state (10 atoms, 48 k-points): 5.3 min on 16 vCPUs (AMD EPYC).", "pydefect, finite-size charge corrections, 46 runs: 1 to 3 s each on 4 vCPUs (AMD EPYC), summing to 96 s.", "Its runs, timed or not, include those on the perfect crystal, and the semilocal search for the defect's structures."]}}